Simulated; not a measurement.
{"formula": "VNi2Pt2", "space_group": "C2/m", "property": "magnetocrystalline anisotropy and orbital moments", "method": {"name": "r²SCAN with spin–orbit coupling, in the projected form, by second variation, summed by tetrahedra, without the spins' canting", "program": "dft", "known_error": "On 20 ferromagnetic metals in our tests, given their measured structures and orders, it had the measured easy direction for 16 and the anisotropy constant within a factor of two for 10, but another order can reverse its sign. r²SCAN has no unique form for spins that can tilt. On 60 random magnets with small cells, in the DFT code but with smearing, older PAW data and coarser k-meshes, the spin–orbit part in its multicollinear form, which we trust less, differed from the projected form's by a median of 21%, and had the other sign for 6."}, "notes": ["With so heavy an element, second variation can be a third off a self-consistent result.", "The anisotropy is for 0 K, and includes the dipolar energy. We haven't tested the orbital moments against measurements."], "caution": "The crystal's structure or ground state is in some doubt; see the notes after the results.", "values": {"anisotropy_constant_MJ_per_m3": 0.45, "anisotropy_energy_meV_per_magnetic_atom": 0.06, "easy_axis": "b", "hard_axis": "[0.89 0 1]", "direction_is_clear_of_the_k_point_error": true, "spin_magnetisation_T": 0.15, "orbital_moments_μB": {"spins along b": {"V": -0.007, "Ni": 0.014, "Pt": 0.031}, "spins along [−0.15 0 1]": {"V": -0.005, "Ni": 0.028, "Pt": 0.032}}}, "structure": {"cell": {"a": 8.368, "b": 3.678, "c": 5.855, "beta": 134.2}, "sites": [["V", "2a", 0, 0, 0], ["Ni", "4i", 0.2021, 0, 0.8136], ["Pt", "4i", 0.4076, 0, 0.6149]], "relaxed_in": "r²SCAN", "starting_structure": "a calculated one from the Alexandria database"}, "ground_state": {"method": "r²SCAN", "program": "dft", "energy_above_hull_meV_per_atom": 68, "magnetic_order": "ferrimagnetic"}, "notes_on_the_results": {"notes": ["In the calculated order, spins are parallel out to 2.52 Å, and opposed in all of the Ni–V pairs at 2.57 Å and in all at 2.64 Å. The real crystal's pattern can be another.", "Spin–orbit coupling is added to the collinear state by second variation. In r²SCAN the spin moments within atomic spheres are V −0.29, Ni 0.53, Pt 0.09 μB. The magnetic atoms are taken to be those of V and Ni.", "The easiest direction is b. Spins along [−0.15 0 1] cost 0.060 meV per magnetic atom more, and along [0.89 0 1], the hardest, 0.311. The barrier between the first two is K = 0.45 MJ/m³, to within about 0.08 from the k-points and how they are summed.", "In meV per magnetic atom, the energy along [−0.15 0 1] less that along b is made of +0.081 from spin–orbit coupling in second variation with smearing, −0.021 from removing the smearing and +0.001 from the dipolar fields between the atoms (without a sample's shape). Half the change in each element's spin–orbit energy is V +0.003, Ni −0.021, Pt +0.116. That splits what two elements cause together equally between them, and would add up to the first part if second order were exact.", "Orbital moments are means over a site's atoms, projected on orthogonalised (Löwdin) atomic orbitals, in second variation, and positive where parallel to the atom's spin.", "The anisotropy field 2|K|/M would be 7.5 T and the hardness 4.98, but no field, magnetic hardness or energy product is given as a value where μ₀M is under 0.2 T.", "The dipolar part is summed over the spin density of the run without spin–orbit coupling. It leaves out each atom's field on itself, taking an atom to be all the points that lie nearest to it.", "In its projected form, r²SCAN sees the spin density only along the direction that is being tested, so a tilt of the spins away from that direction has no exchange field. Symmetry lets the spins cant when they lie along some of these directions. The projected form leaves out the energy of that canting, which can exceed the whole anisotropy, and reverse its sign.", "The finest k-mesh has 20,412 points. The directions' energies are summed on it by tetrahedra, which have no smearing but converge more slowly with the k-mesh. The density, the spin and orbital moments and the elements' shares have a Gaussian smearing of 0.1 eV. The PAW data and the cutoff, of 627 eV, are the defaults of the DFT code.", "The remaining notes are on the crystal's structure and ground state.", "DFT often gives a metal weak moments that the real one lacks, so this one's may not be real."]}, "run_times": {"this_property": ["r²SCAN single point (5 atoms, 756 k-points, spin-polarised): 23 s on 4 vCPUs (Intel Xeon).", "NumPy and SciPy, dipolar sum over the spin density: 2 s on 4 vCPUs (Intel Xeon).", "r²SCAN single point with force-theorem magnetic anisotropy, continued from the converged state, 2 runs (5 atoms, 756 k-points, spin-polarised): 3.4 min (6,048-point k-mesh for the non-self-consistent bands) and 12 min (20,412-point k-mesh for the non-self-consistent bands) on 4 vCPUs (Intel Xeon).", "Together these used 61 vCPU-minutes."]}}